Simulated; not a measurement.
{"formula": "NaTl2GaF6", "space_group": "Fm-3m", "property": "relaxed structure and formation energy", "method": {"name": "r²SCAN", "program": "our DFT code", "known_error": "On oxides and halides in our tests, it missed measured formation enthalpies by 0.07 eV per atom and volumes by 1% on average. Its competing phases and elements may have used any of our builds. Put on one zero, their energies agreed within 0.13 meV per atom in nine of ten, but about one magnetic run in fifty ended in another state."}, "notes": ["A learned potential took the relaxation's first steps, and DFT finished it. No distortion of lower symmetry was looked for, except any that an order of spins or orbitals brings, so the crystal may be unstable against one.", "The values with spin–orbit coupling rest on a further run, with no atom moved. All the others leave it out. In our tests on six compounds, our DFT code and VASP differed by 0.01 eV per atom on average in the coupling's effect on the formation energy.", "The hull is built from a list of measured and predicted phases of these elements, in the same method. Most of those were relaxed by a learned potential and then loosely by DFT, which in a few left the potential's cell as it was.", "Without spin–orbit coupling, which lowers free atoms of Tl, Pb, Bi and Po, the cohesive energy is too high.", "The formation energy is relative to bcc Na, hcp Tl, α-Ga and F₂ molecules.", "Our list of phases has no other structure of this formula, so none was compared.", "The relaxed crystal is itself among the listed phases, one from the Materials Project.", "Without spin–orbit coupling, the gap in r²SCAN of a halide of Tl or Pb is typically about 10% too narrow.", "With spin–orbit coupling a gap in r²SCAN is usually too narrow, so it needn't be nearer the real one than the gap without."], "values": {"formation_energy_eV_per_atom": -2.619, "energy_above_hull_meV_per_atom": 0, "cohesive_energy_eV_per_atom": 3.95, "band_gap_eV": 4.89, "gap_is_direct": true, "least_direct_gap_eV": 4.89, "density_g_per_cm3": 6.89, "volume_Å3_per_atom": 14.84, "magnetic_order": "none", "formation_energy_with_spin_orbit_eV_per_atom": -2.579, "band_gap_with_spin_orbit_eV": 4.66, "least_direct_gap_with_spin_orbit_eV": 4.66, "dimensions_of_bonding": 3, "is_polar": false, "nearest_neighbours_Å": {"Ga–F": 1.9, "Na–F": 2.3, "Tl–F": 2.98}, "neighbours": {"Na": "6 F at 2.30 Å [NaF₆ octahedron]", "Tl": "12 F at 2.98 Å [TlF₁₂ cuboctahedron]", "Ga": "6 F at 1.90 Å [GaF₆ octahedron]", "F": "1 Ga at 1.90 Å, 1 Na at 2.30 Å and 4 Tl at 2.98 Å"}, "shortest_distances_of_other_pairs_Å": {"Na–Tl": 3.64, "Tl–Ga": 3.64}, "lowest_mixture_of_other_formulas": [{"formula": "Tl3GaF6", "space_group": "C2/c", "share_of_atoms": 0.667, "formation_energy_eV_per_atom": -2.367, "structure_is_from": "our own calculations"}, {"formula": "Na3GaF6", "space_group": "P2_1/c", "share_of_atoms": 0.333, "formation_energy_eV_per_atom": -3.024, "structure_is_by_analogy": true}], "energy_above_that_mixture_meV_per_atom": -34}, "structure": {"cell": {"a": 8.404}, "sites": [["Na", "4a", 0, 0, 0], ["Tl", "8c", 0.25, 0.25, 0.25], ["Ga", "4b", 0.5, 0.5, 0.5], ["F", "24e", 0.2733, 0, 0]], "relaxed_in": "r²SCAN", "before_relaxation": {"source": "a calculated one from the Materials Project", "space_group": "Fm-3m", "cell": {"a": 8.567}, "sites": [["Na", "4a", 0, 0, 0], ["Tl", "8c", 0.25, 0.25, 0.25], ["Ga", "4b", 0.5, 0.5, 0.5], ["F", "24e", 0.2737, 0, 0]]}}, "notes_on_the_results": {"notes": ["Through its 6 F, Na shares faces with 8 Tl, and corners with 6 Ga. Through its 12 F, Tl shares faces with 4 Na, 6 Tl and 4 Ga, and corners with 12 Tl. Through its 6 F, Ga shares faces with 8 Tl, and corners with 6 Na.", "No moments survive from a start with parallel spins.", "The band gap is direct, at X."]}, "run_times": {"relaxation_and_ground_state": ["The learned potential PET-MAD, first guess at the structure, which DFT may not use (10 atoms): 19 s on 4 vCPUs (Intel Xeon).", "Our DFT code, r²SCAN single point, 2 runs (10 atoms, 4×4×4 k-mesh): 4 s (spin-polarised) and 5 s on 4 vCPUs (Intel Xeon).", "Our DFT code, r²SCAN relaxation, 2 runs (10 atoms): 6 s (7×7×7 k-mesh, 2 steps) and 8 s (4×4×4 k-mesh, 5 steps) on 4 vCPUs.", "Our DFT code, r²SCAN single point with band energies, 3 runs (10 atoms, 4×4×4 k-mesh): from 5 s (bands at 12 k-points) to 7 s (bands at 33 k-points) on 4 vCPUs, summing to 17 s.", "Our DFT code, r²SCAN+SOC single point with band energies (10 atoms, 4×4×4 k-mesh, bands at 8 k-points): 10 s on 4 vCPUs (Intel Xeon).", "Our DFT code, r²SCAN+SOC single point with band energies (10 atoms, 4×4×4 k-mesh, with a search for the band edges over many further k-points): 7 s on 16 vCPUs (Intel Xeon).", "Together these used 6.5 vCPU-minutes."]}}